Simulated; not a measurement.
{"material": "amorphous SiO₂/largely crystalline HfO₂ with an oxide layer of 50% Cs and 50% Tl", "family": "dipole layers between amorphous silica and largely crystalline hafnia", "design": {"dopant": "Tl", "codopant": "Cs", "share": 50}, "added_cations_1e14_per_cm2": {"Cs": 3.63, "Tl": 3.63}, "method": "Learned potentials made this structure. NEP89 quenched the two films, and PET-MAD relaxed them, and then, with every mass set to 25 u, melted the middle of the stack at 5000 K, held it at 3200 K for 4.5 ps, cooled it to 1400 K in 9 ps and then to 100 K, and relaxed it. r²SCAN at 500 eV (PAW, Γ point, dipole correction) then relaxed it for up to 12 steps, towards 0.12 eV/Å. Atoms tagged 0 stayed where the potentials put them, and those tagged 2 moved as one body. The undoped stacks' and crystalline oxides' values were calculated beforehand in the DFT code, with the same PAW files. A threshold shift is the vacuum step of a blank, which is the same stack with a layer of HfO₂, less this stack's.", "check_against_measurements": "This method missed its check: for six elements, differences between mean shifts were 0.32 V off, where 0.25 was allowed and predicting no change gives 0.44. That supports a large change's direction, and not its size. The other quantities are unchecked. No measured shift was compared for Cs. No measured shift was compared for Tl.", "limits": "There is no silicon channel, gate metal or fixed charge, and the layer was put at the interface by hand. The potentials have no explicit long-range electrostatics. PET-MAD's energies favour large dipoles more than r²SCAN's do, so it probably exaggerates differences between layers. The slab's free faces can set its gap. The melt's height is fixed by an assumed volume for each oxide, which the added thickness mostly repeats.", "note": "This is one small glass. Its step scatters from glass to glass by 0.6 to 1.2 V, depending on the layer, so only the mean of many is a prediction. A state's shares are as the DFT code divides it among the atoms, and another division would give other shares.", "zero_of_the_shifts": "The blank only adds HfO₂ to HfO₂, which should shift nothing, yet its vacuum step lies 0.26 ± 0.05 V from that of the stack with no layer, for an unknown cause. So the zero of these shifts is unsure by about that much, and those from the blank were mostly more negative than the measured ones.", "threshold_shift_of_all_cells_V": {"mean": -1.722, "standard_error": 0.103, "cells": 122, "mean_from_the_stack_with_no_layer": -1.457}, "r2SCAN": {"vacuum_step_hafnia_less_silica_eV": 0.059, "slab_gap_eV": 3.592, "highest_filled_state_shares": {"O": 0.69, "Si": 0.01, "Hf": 0.03, "Cs": 0.01, "Tl": 0.26}, "lowest_empty_state_shares": {"O": 0.37, "Si": 0.04, "Hf": 0.13, "Cs": 0.1, "Tl": 0.36}, "threshold_shift_V": -0.827, "largest_force_left_eV_per_angstrom": 0.066, "dopants": {"Cs": {"effective_coordination_number": 5.85, "oxygen_bond_angstrom": 3.115, "share_of_its_oxygens_on_Si": 0.72, "share_of_its_oxygens_on_Hf": 0.28}, "Tl": {"effective_coordination_number": 2.57, "oxygen_bond_angstrom": 2.494, "share_of_its_oxygens_on_Si": 0.45, "share_of_its_oxygens_on_Hf": 0.55}}, "Si_O_Si_bridges": 46, "oxygens_on_one_Si": 4, "O_O_bonds": 0}, "structure_from_the_learned_potentials": {"cell_angstrom": [10.5, 10.5, 30.0], "elements": "O Si Si O O Si Si O O Si O O O O O O Si Si O O O O O Si O O O O O Si O O Si Si Si O O O O O Si O Si O O Si O Si O O O O O O Si Si Si O Si O Si O O O O O Si Si Si O O O O O Hf O O O O O Hf O Hf O Hf O O O O Hf O O O O O Hf O Hf Hf O Hf O O Hf Hf O O O O Hf O O Hf O O Hf Hf O Hf Hf O Hf Hf O O O Hf O O O O Hf O Hf O O Hf Hf O O O O O O O Cs Tl O Cs O Cs Tl Tl Cs O Tl", "tags": "100010010110110111110011000011111010011100101100100110011100101100100111222212212121221211222221122221211212112212211212111111212112211222111111111111111111", "positions_angstrom": [[0.826, 4.325, 10.451], [0.858, 0.258, 6.635], [0.683, 7.931, 6.287], [0.767, 7.976, 7.917], [6.948, 1.55, 10.246], [5.648, 7.048, 6.542], [1.409, 3.101, 6.7], [4.286, 8.389, 11.453], [6.904, 7.275, 5.489], [1.45, 3.04, 13.634], [0.212, 10.493, 11.825], [8.52, 2.298, 8.163], [1.512, 3.437, 15.158], [7.946, 1.755, 12.772], [2.857, 6.079, 8.007], [2.093, 1.55, 13.322], [2.662, 8.706, 11.627], [9.014, 2.91, 12.43], [9.373, 7.932, 11.167], [1.855, 8.656, 10.172], [10.346, 3.455, 6.442], [1.143, 9.414, 5.753], [2.214, 4.188, 12.685], [9.552, 9.574, 11.04], [4.306, 6.373, 5.886], [8.108, 4.556, 6.941], [7.948, 8.412, 7.574], [8.141, 2.042, 5.689], [8.109, 10.072, 11.509], [7.844, 2.711, 9.591], [8.291, 5.679, 11.797], [2.387, 6.226, 10.895], [5.39, 7.955, 10.383], [8.178, 8.204, 5.953], [7.077, 0.815, 11.719], [1.36, 10.481, 8.158], [1.685, 6.778, 5.759], [1.845, 1.941, 10.678], [6.038, 9.208, 9.513], [2.859, 10.34, 11.721], [8.206, 0.493, 6.243], [6.148, 6.028, 7.69], [9.104, 5.625, 13.211], [6.993, 0.261, 7.338], [2.029, 8.16, 12.945], [1.65, 0.868, 11.882], [1.627, 2.932, 8.287], [8.802, 3.104, 6.766], [9.934, 9.706, 9.496], [5.395, 8.51, 7.271], [6.852, 3.969, 9.192], [8.644, 4.064, 13.516], [4.674, 6.623, 9.727], [9.749, 0.4, 6.757], [2.838, 5.842, 6.413], [1.909, 3.29, 9.808], [8.203, 6.854, 10.728], [6.726, 7.415, 11.082], [6.639, 9.308, 8.006], [1.596, 1.596, 6.067], [1.362, 5.222, 11.719], [2.412, 4.269, 6.127], [5.659, 0.598, 12.312], [8.87, 3.132, 10.803], [9.667, 7.594, 5.764], [8.064, 9.692, 5.248], [3.287, 5.807, 9.553], [0.899, 9.18, 9.008], [7.376, 5.182, 8.258], [8.269, 6.176, 9.236], [8.72, 6.54, 14.408], [3.34, 4.159, 9.78], [4.622, 6.539, 22.94], [4.292, 8.288, 24.751], [3.143, 10.039, 24.325], [7.101, 4.789, 24.705], [8.48, 1.32, 20.958], [9.545, 8.292, 24.749], [7.143, 10.042, 22.746], [8.703, 3.023, 19.032], [0.48, 1.289, 23.219], [0.759, 8.343, 21.012], [5.736, 4.788, 23.227], [8.757, 10.228, 19.03], [3.146, 3.039, 24.323], [1.848, 4.794, 24.701], [0.679, 3.063, 19.132], [7.149, 6.533, 22.744], [4.236, 4.668, 17.144], [7.404, 10.005, 20.576], [4.619, 3.039, 22.932], [4.618, 10.042, 22.941], [9.871, 6.543, 22.936], [1.847, 1.289, 24.691], [9.544, 4.794, 24.752], [2.102, 10.032, 20.639], [3.354, 6.804, 18.938], [8.399, 6.539, 24.329], [5.734, 1.291, 23.23], [9.542, 1.285, 24.747], [8.398, 3.04, 24.334], [5.964, 10.025, 19.153], [1.894, 3.043, 22.739], [2.11, 3.039, 20.579], [4.609, 4.811, 19.089], [7.15, 3.04, 22.747], [3.415, 2.797, 18.985], [9.87, 3.043, 22.943], [0.726, 1.303, 21.093], [9.897, 1.348, 19.545], [9.864, 10.039, 22.93], [7.103, 8.289, 24.697], [9.9, 4.759, 19.538], [1.894, 10.036, 22.738], [1.898, 6.539, 22.739], [7.29, 3.064, 20.605], [7.32, 6.431, 20.529], [4.288, 1.294, 24.751], [4.678, 8.296, 19.562], [3.146, 6.538, 24.327], [3.2, 4.809, 20.566], [4.685, 1.254, 19.55], [2.051, 6.587, 20.56], [5.846, 6.566, 19.101], [0.754, 4.781, 21.109], [8.45, 8.191, 20.486], [0.485, 4.793, 23.224], [0.571, 6.493, 19.169], [1.851, 8.291, 24.696], [3.255, 1.268, 20.967], [0.763, 10.165, 19.092], [8.398, 10.038, 24.327], [7.1, 1.293, 24.706], [10.016, 8.45, 19.136], [6.01, 8.266, 21.103], [4.291, 4.785, 24.746], [0.484, 8.293, 23.221], [5.732, 8.29, 23.227], [8.481, 6.045, 18.823], [3.278, 8.313, 20.983], [5.978, 4.761, 21.002], [5.982, 1.306, 21.092], [9.916, 8.299, 17.226], [3.508, 10.029, 19.058], [8.53, 4.744, 21.0], [7.384, 3.926, 16.43], [2.176, 5.725, 16.269], [0.178, 5.741, 12.676], [5.361, 4.091, 12.106], [0.053, 2.662, 12.815], [2.166, 9.411, 16.62], [3.554, 2.536, 16.47], [4.464, 9.987, 13.83], [9.995, 8.977, 14.355], [5.911, 2.995, 19.064], [7.724, 7.53, 16.81]]}, "structure_after_r2SCAN": {"cell_angstrom": [10.5, 10.5, 30.0], "elements": "O Si Si O O Si Si O O Si O O O O O O Si Si O O O O O Si O O O O O Si O O Si Si Si O O O O O Si O Si O O Si O Si O O O O O O Si Si Si O Si O Si O O O O O Si Si Si O O O O O Hf O O O O O Hf O Hf O Hf O O O O Hf O O O O O Hf O Hf Hf O Hf O O Hf Hf O O O O Hf O O Hf O O Hf Hf O Hf Hf O Hf Hf O O O Hf O O O O Hf O Hf O O Hf Hf O O O O O O O Cs Tl O Cs O Cs Tl Tl Cs O Tl", "tags": "100010010110110111110011000011111010011100101100100110011100101100100111222212212121221211222221122221211212112212211212111111212112211222111111111111111111", "positions_angstrom": [[0.865, 4.307, 10.45], [0.858, 0.258, 6.635], [0.683, 7.931, 6.287], [0.767, 7.976, 7.917], [6.97, 1.546, 10.268], [5.648, 7.048, 6.542], [1.409, 3.101, 6.7], [4.311, 8.363, 11.441], [6.904, 7.275, 5.489], [1.489, 3.003, 13.625], [0.26, 10.478, 11.794], [8.52, 2.298, 8.163], [1.505, 3.36, 15.151], [8.046, 1.708, 12.744], [2.857, 6.079, 8.007], [2.145, 1.523, 13.294], [2.689, 8.708, 11.606], [9.078, 2.888, 12.394], [9.412, 7.909, 11.149], [1.873, 8.644, 10.152], [10.346, 3.455, 6.442], [1.143, 9.414, 5.753], [2.259, 4.163, 12.686], [9.593, 9.551, 11.036], [4.306, 6.373, 5.886], [8.108, 4.556, 6.941], [7.948, 8.412, 7.574], [8.141, 2.042, 5.689], [8.138, 10.03, 11.482], [7.845, 2.713, 9.594], [8.328, 5.657, 11.788], [2.418, 6.205, 10.889], [5.419, 7.93, 10.378], [8.178, 8.204, 5.953], [7.134, 0.784, 11.727], [1.36, 10.481, 8.158], [1.685, 6.778, 5.759], [1.908, 1.921, 10.65], [6.053, 9.193, 9.511], [2.916, 10.331, 11.676], [8.206, 0.493, 6.243], [6.148, 6.028, 7.69], [9.146, 5.589, 13.2], [6.993, 0.261, 7.338], [2.057, 8.174, 12.927], [1.705, 0.852, 11.857], [1.627, 2.932, 8.287], [8.802, 3.104, 6.766], [9.933, 9.698, 9.484], [5.395, 8.51, 7.271], [6.852, 3.969, 9.192], [8.708, 4.024, 13.49], [4.699, 6.612, 9.709], [9.749, 0.4, 6.757], [2.838, 5.842, 6.413], [1.946, 3.28, 9.802], [8.236, 6.833, 10.725], [6.759, 7.4, 11.073], [6.639, 9.308, 8.006], [1.596, 1.596, 6.067], [1.405, 5.196, 11.725], [2.412, 4.269, 6.127], [5.741, 0.559, 12.379], [8.898, 3.133, 10.775], [9.667, 7.594, 5.764], [8.064, 9.692, 5.248], [3.313, 5.791, 9.549], [0.899, 9.18, 9.008], [7.376, 5.182, 8.258], [8.285, 6.164, 9.226], [8.737, 6.487, 14.401], [3.377, 4.144, 9.759], [4.607, 6.483, 22.772], [4.277, 8.232, 24.583], [3.128, 9.983, 24.157], [7.086, 4.733, 24.537], [8.475, 1.266, 20.802], [9.53, 8.236, 24.58], [7.128, 9.986, 22.578], [8.682, 2.97, 18.878], [0.465, 1.233, 23.051], [0.745, 8.286, 20.831], [5.721, 4.732, 23.059], [8.733, 10.172, 18.872], [3.131, 2.983, 24.155], [1.834, 4.738, 24.533], [0.662, 3.008, 18.964], [7.134, 6.477, 22.576], [4.317, 4.677, 17.014], [7.378, 9.956, 20.414], [4.604, 2.983, 22.764], [4.603, 9.986, 22.773], [9.856, 6.487, 22.768], [1.832, 1.233, 24.523], [9.529, 4.738, 24.584], [2.088, 9.981, 20.476], [3.329, 6.74, 18.774], [8.384, 6.483, 24.16], [5.72, 1.235, 23.062], [9.527, 1.229, 24.579], [8.383, 2.984, 24.166], [5.945, 9.967, 18.982], [1.879, 2.987, 22.571], [2.092, 2.984, 20.411], [4.631, 4.746, 18.99], [7.135, 2.984, 22.579], [3.4, 2.754, 18.808], [9.855, 2.987, 22.775], [0.721, 1.246, 20.919], [9.878, 1.293, 19.392], [9.849, 9.983, 22.762], [7.088, 8.233, 24.529], [9.882, 4.705, 19.378], [1.879, 9.98, 22.57], [1.884, 6.483, 22.571], [7.285, 3.002, 20.448], [7.31, 6.393, 20.37], [4.274, 1.238, 24.583], [4.655, 8.244, 19.398], [3.131, 6.482, 24.158], [3.189, 4.752, 20.415], [4.668, 1.199, 19.384], [2.036, 6.526, 20.405], [5.834, 6.52, 18.95], [0.741, 4.729, 20.934], [8.442, 8.142, 20.337], [0.47, 4.737, 23.056], [0.566, 6.433, 18.998], [1.836, 8.235, 24.528], [3.25, 1.216, 20.793], [0.741, 10.108, 18.932], [8.383, 9.982, 24.159], [7.085, 1.237, 24.538], [9.999, 8.388, 18.993], [5.997, 8.22, 20.928], [4.276, 4.729, 24.578], [0.469, 8.237, 23.052], [5.717, 8.234, 23.059], [8.47, 6.017, 18.656], [3.266, 8.255, 20.817], [5.964, 4.706, 20.822], [5.974, 1.244, 20.913], [9.906, 8.265, 17.072], [3.482, 9.972, 18.888], [8.515, 4.701, 20.833], [7.413, 3.901, 16.348], [2.228, 5.839, 16.443], [0.215, 5.724, 12.664], [5.311, 3.869, 12.202], [0.122, 2.642, 12.744], [2.079, 9.627, 16.458], [3.668, 2.592, 16.304], [4.635, 9.758, 13.85], [9.909, 8.961, 14.298], [5.901, 2.936, 18.912], [7.697, 7.524, 16.676]]}, "run_times": ["melt and quench of 2 cells with the learned potential PET-MAD, 64 runs (156 atoms): 1,880 to 4,487 s each on 4 vCPUs (AMD EPYC, Intel Xeon).", "r²SCAN relaxation, 124 runs (156 atoms): 123 to 1,184 s each on 16 vCPUs (AMD EPYC, Intel Xeon).", "HSE06 single point, 4 runs (156 atoms): 455 to 1,571 s each on 16 vCPUs (AMD EPYC, Intel Xeon)."]}